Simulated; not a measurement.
{"formula": "TlI", "space_group": "Fm-3m", "property": "refractive index and optical absorption", "method": {"name": "r²SCAN+rVV10 by independent particles, moved to HSE06's gap, without excitons, local fields, phonons or spin–orbit coupling", "program": "dft", "known_error": "In our tests on 54 crystals with direct gaps over 1.2 eV, it missed the refractive index measured below the gap by 3% on average, while Abbe numbers were about a quarter too high, and absorption near the edge was often only half the measured."}, "notes": ["If p, d or f levels of Tl and I form a band edge, spin–orbit coupling mixes them, which can brighten a weak or forbidden transition, though not one that parity forbids.", "The onsets share the error of HSE06's gap. In our tests on ten halides of Tl or Pb, HSE06 without spin–orbit coupling missed the measured gap by 0.3 eV on average, either way.", "In our tests on five halides of Tl or Pb, HSE06's gap with the coupling was 0.4 to 1.0 eV narrower than the measured one.", "The remaining notes are on the crystal's structure and ground state.", "A real form can lie above another if it is made at high pressure or temperature. DFT can also misrank two forms, as r²SCAN puts rutile above anatase, and hcp Co above bcc.", "Without spin–orbit coupling, the gap in r²SCAN+rVV10 of a halide of Tl or Pb is typically about 10% too narrow.", "With spin–orbit coupling a gap in r²SCAN+rVV10 is usually too narrow, so it needn't be nearer the real one than the gap without."], "caution": "Some of these results are doubtful; see the notes after them.", "values": {"refractive_index_at_long_wavelengths": 2.39, "electronic_permittivity": 5.73, "refractive_index_at_589_nm": 2.59, "abbe_number": null, "onset_of_direct_absorption_at_1_per_μm_eV": 2.69, "onset_above_band_gap_eV": 0.1, "onset_of_direct_absorption_at_10_per_μm_eV": 3.5, "direct_absorption_at_589_nm_per_μm": 0, "efficiency_of_an_ideal_solar_cell_0.5_μm_thick_by_direct_absorption_percent": 8.6}, "measured": ["Measured on TlI (Cmcm): electronic permittivity 7.7 (square of refractive index, labelled sodium D line).", "Measured on TlI (Cmcm): refractive index 2.78 (at 589 nm, 298 K).", "Measured on TlI (β): refractive index 2.78 (at 750 nm)."], "structure": {"cell": {"a": 6.953}, "sites": [["Tl", "4a", 0, 0, 0], ["I", "4b", 0.5, 0.5, 0.5]], "relaxed_in": "r²SCAN+rVV10", "starting_structure": "a calculated one from the Materials Project"}, "ground_state": {"method": "r²SCAN+rVV10", "program": "dft", "energy_above_hull_meV_per_atom": 20, "magnetic_order": "none"}, "notes_on_the_results": {"notes": ["Every transition is moved up by 0.33 eV, which makes the least direct gap 2.59 eV, as in HSE06. That is also its band gap.", "The transition across r²SCAN+rVV10's least direct gap, at L, is weak: its Kane energy 2|p|²/m is 0.90 eV, as a mean over polarisations. The first transition at that point whose mean Kane energy is 1 eV or more lies 1.36 eV higher.", "Up to 10 eV, the mean ε₂, smoothed by 0.1 eV, has peaks of 18 at 4.7 eV, 3.2 at 7.4 eV and 4.1 at 8.4 eV.", "The index rises by 0.1994 from 656 to 486 nm, for an Abbe number of 8.0, which doesn't count, since the crystal absorbs at or near those wavelengths.", "Sunlight (AM1.5G) offers 5.2 mA/cm² above the band gap of 2.59 eV, of which a film 500 nm thick on a mirror, with no reflection at its front, absorbs 4.1. With only the radiative loss of a perfect absorber with that gap, a film's efficiency would be 8.6%.", "Spin–orbit coupling, which is left out, narrows the least direct gap by 0.37 eV, and may move the onsets by as much. A solar cell's efficiency could be far from this one.", "The remaining notes are on the crystal's structure and ground state.", "The crystal lies 20 meV per atom above another structure of this formula, a measured one (COD 9008981) in space group Cmcm."]}, "run_times": {"this_property": ["HSE06 single point with band energies (2 atoms, 5×5×5 k-mesh, bands at 1 k-point): 8 s on 16 vCPUs (AMD EPYC).", "r²SCAN+rVV10 single point with independent-particle optics, 2 runs (2 atoms, 6×6×6 k-mesh): 6 s (1 k-point for the optics, 6 empty bands) and 10 s (15 empty bands, k·p interpolation between the k-points) on 4 vCPUs (AMD EPYC).", "Together these used 3.2 vCPU-minutes."]}}